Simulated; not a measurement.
{"formula": "Cs3AuF6", "space_group": "P4/mnc", "property": "relaxed structure and formation energy", "method": {"name": "r²SCAN", "program": "our DFT code", "known_error": "On oxides and halides in our tests, it missed measured formation enthalpies by 0.07 eV per atom and volumes by 1% on average. Its competing phases and elements may have used any of our builds. Put on one zero, their energies agreed within 0.13 meV per atom in nine of ten, but about one magnetic run in fifty ended in another state."}, "notes": ["A learned potential took the relaxation's first steps, and DFT finished it. No distortion of lower symmetry was looked for, except any that an order of spins or orbitals brings, so the crystal may be unstable against one.", "The values with spin–orbit coupling rest on a further run, with no atom moved. All the others leave it out. In our tests on six compounds, our DFT code and VASP differed by 0.01 eV per atom on average in the coupling's effect on the formation energy.", "The hull is built from a list of measured and predicted phases of these elements, in the same method. Most of those were relaxed by a learned potential and then loosely by DFT, which in a few left the potential's cell as it was.", "In our tests the cohesive energies of 22 transition metals missed by 0.4 eV per atom on average, and a compound carries its elements' errors in proportion.", "A label such as Cs1 counts that element's sites, in the structure's order.", "The formation energy is relative to bcc Cs, fcc Au and F₂ molecules.", "In our tests on compounds of Rh, Ir, Pd, Pt or Au with oxygen or a halogen, the gap in r²SCAN was typically 30 to 50% narrower than HSE06's, which may itself be too wide."], "structure": {"cell": {"a": 6.268, "c": 11.473}, "sites": [["Cs", "2a", 0, 0, 0], ["Cs", "4d", 0, 0.5, 0.25], ["Au", "2b", 0, 0, 0.5], ["F", "4e", 0, 0, 0.2489], ["F", "8h", 0.1976, 0.4391, 0]], "relaxed_in": "r²SCAN", "before_relaxation": {"source": "a calculated one from the Alexandria database", "space_group": "P4/mnc", "cell": {"a": 6.39, "c": 11.742}, "sites": [["Cs", "2a", 0, 0, 0], ["Cs", "4d", 0, 0.5, 0.25], ["Au", "2b", 0, 0, 0.5], ["F", "4e", 0, 0, 0.2447], ["F", "8h", 0.2, 0.4292, 0]]}}, "values": {"formation_energy_eV_per_atom": -2.307, "energy_above_hull_meV_per_atom": 15, "cohesive_energy_eV_per_atom": 3.38, "band_gap_eV": 1.78, "gap_is_direct": false, "least_direct_gap_eV": 1.83, "density_g_per_cm3": 5.23, "volume_Å3_per_atom": 22.54, "magnetic_order": "none", "formation_energy_with_spin_orbit_eV_per_atom": -2.319, "band_gap_with_spin_orbit_eV": 1.82, "least_direct_gap_with_spin_orbit_eV": 1.87, "dimensions_of_bonding": 3, "is_polar": false, "nearest_neighbours_Å": {"Au–F": 1.93, "Cs–F": 2.86}, "neighbours": {"Cs1": "6 F (2 at 2.86 and 4 at 3.02 Å) [CsF₆ octahedron; 4 more F at 3.73 Å]", "Cs2": "8 F (4 at 3.13 and 4 at 3.15 Å)", "Au": "4 F at 1.93 Å [AuF₄ square]", "F1": "5 Cs (1 at 2.86 and 4 at 3.13 Å)", "F2": "1 Au at 1.93 Å and 3 Cs (1 at 3.02 and 2 at 3.15 Å)"}, "lowest_mixture_of_other_formulas": [{"formula": "CsAuF4", "space_group": "Immm", "share_of_atoms": 0.6, "formation_energy_eV_per_atom": -1.966, "structure_is_from": "the Materials Project"}, {"formula": "CsF", "space_group": "Fm-3m", "share_of_atoms": 0.4, "formation_energy_eV_per_atom": -2.856, "structure_is_from": "the Materials Project"}], "energy_above_that_mixture_meV_per_atom": 15}, "notes_on_the_results": {"notes": ["An estimate puts this formula's other structure higher. It rests on a stored DFT result in our DFT code's r²SCAN+rVV10, shifted by a fit to the scale of our DFT code's r²SCAN. Only the shift depends on a structure that a learned potential relaxed. The nearest is in space group P-1, and is estimated to lie about 105 meV per atom higher.", "The relaxed crystal is itself among the listed phases, one from Alexandria.", "No moments survive from a start with parallel spins.", "The band gap is indirect, from A to Γ. The least direct gap lies at Z."]}, "run_times": {"relaxation_and_ground_state": ["The learned potential PET-MAD, first guess at the structure, which DFT may not use (20 atoms): 10 s on 4 vCPUs (Intel Xeon).", "Our DFT code, r²SCAN single point, 3 runs (20 atoms): from 7 s (16 k-points) to 30 s (100 k-points) on 4 vCPUs, summing to 66 s.", "Our DFT code, r²SCAN relaxation (20 atoms, 32 k-points, 5 steps): 10 s on 16 vCPUs (AMD EPYC).", "Our DFT code, r²SCAN single point with band energies (20 atoms, 18 k-points, bands at 25 k-points): 7 s on 16 vCPUs (AMD EPYC).", "Our DFT code, r²SCAN single point with band energies (20 atoms, 18 k-points, bands at 10 k-points): 41 s on 4 vCPUs (Intel Xeon).", "Our DFT code, r²SCAN+SOC single point with band energies (20 atoms, 16 k-points, bands at 11 k-points): 16 s on 16 vCPUs (Intel Xeon).", "Together these used 17 vCPU-minutes."]}}